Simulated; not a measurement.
{"formula": "CoCrCl6", "space_group": "C2", "property": "one free layer's structure and bands, and the energy to peel it off the crystal", "method": {"name": "r²SCAN+U+rVV10 (U = 2.3 eV on Co and 1 eV on Cr), with HSE06 for the gap that is marked so", "program": "dft", "known_error": "Layers with moments or a Hubbard U are all but untested against measurement, and in our tests of r²SCAN+rVV10 on others its exfoliation energies lay within the wide scatter of measurements for three crystals and 35% under the one measurement for a fourth, the gaps of 11 monolayers were on average a fifth narrower than tunnelling spectra give on a substrate (which itself narrows them), and the ionisation energies of three dichalcogenides were within 0.15 eV of the usual values on a substrate, so that with the narrow gaps their affinities came out 0.4 to 0.6 eV too large, while wide-gap BN's ionisation energy was 1.5 eV too small. Those tests were all without HSE06."}, "notes": ["The layer's gap and levels depend on the Hubbard U, and on the program: in our tests on three such layers, two programs' gaps differed by 0.03 to 0.5 eV.", "The layer's values leave out spin–orbit coupling.", "The free layer keeps the order of spins that it has within the crystal, and no other was tried.", "The shortest contact between the crystal's layers is Cl–Cl.", "The layer was relaxed with about 14 Å of vacuum between its images, keeping its symmetry, and wasn't tested for distortions or unstable vibrations. Its cell is converged to about 0.3% by its stress, with any steps made between relaxations in fixed cells.", "The space group and the ground state are the bulk crystal's, as are the sizes of the errors in the later notes, though their warnings about the method hold for the layer too.", "The remaining notes are on the crystal's structure and ground state.", "In our tests on five chlorides and bromides, the gap in r²SCAN with a U was up to 1.5 eV too narrow.", "r²SCAN+U+rVV10 can choose the wrong magnetic order, or give one to a crystal that really has none."], "caution": "Some of these results are doubtful; see the notes after them.", "structure": {"free_layer": {"layer_group_in_its_standard_setting": "p312", "cell": {"a": 5.865, "b": 5.865, "gamma": 120.0}, "columns": ["element", "x", "y", "height_Å", "moment_within_its_sphere_μB"], "atoms": [["Co", 0.3333, 0.6667, 0.0, 0.05], ["Cr", 0.6666, 0.3334, 0.001, 2.71], ["Cl", 0.0103, 0.3601, -1.311, -0.02], ["Cl", 0.3499, 0.9898, -1.311, -0.02], ["Cl", 0.64, 0.6502, -1.311, -0.02], ["Cl", 0.01, 0.6502, 1.311, -0.01], ["Cl", 0.3498, 0.3598, 1.311, -0.01], ["Cl", 0.6401, 0.9898, 1.311, -0.01]], "relaxed_in": "r²SCAN+U+rVV10 (U = 2.3 eV on Co and 1 eV on Cr)"}, "bulk_crystal": {"cell": {"a": 5.866, "b": 10.159, "c": 6.026, "beta": 108.22}, "sites": [["Co", "2a", 0, 0, 0], ["Cr", "2a", 0, 0.3332, 0], ["Cl", "4c", 0.2187, 0.1617, 0.2301], ["Cl", "4c", 0.2425, 0.9923, 0.7729], ["Cl", "4c", 0.2426, 0.8461, 0.2285]], "relaxed_in": "r²SCAN+U+rVV10 (U = 2.3 eV on Co and 1 eV on Cr)", "starting_structure": "a calculated one from the Open Quantum Materials Database"}}, "values": {"exfoliation_energy_meV_per_Å2": 13.6, "exfoliation_energy_meV_per_atom": 51, "layer_band_gap_eV": 2.23, "layer_gap_is_direct": null, "layer_least_direct_gap_within_one_spin_eV": 2.23, "layer_least_direct_gap_at": "M", "layer_band_gap_hse06_eV": 3.49, "layer_ionisation_energy_eV": 7.74, "layer_electron_affinity_eV": 5.51, "layer_magnetic_order": "ferromagnetic", "layer_net_moment_μB_per_formula_unit": 3.0, "layer_thickness_between_outermost_nuclei_Å": 2.62, "layer_strain_when_freed_percent": 0.0, "layer_spacing_in_the_crystal_Å": 5.72, "shortest_contact_between_layers_Å": 3.6}, "ground_state": {"method": "r²SCAN+U+rVV10", "program": "dft", "energy_above_hull_meV_per_atom": 46, "magnetic_order": "ferromagnetic", "kind_of_order_is_decided_in_this_method": false}, "notes_on_the_results": {"notes": ["The layer's gap comes out indirect, with its valence top at K and its conduction bottom at M, but by under 0.1 eV, too little for the method to settle.", "In HSE06, by the DFT code, at the same positions and without spin–orbit coupling, the layer's gap is 3.49 eV. If this gap lies between the filled and the empty d levels of Co, HSE06 may overstate it, since in pyrite it sets such levels over 1 eV farther apart than GW does (Zhang and Jiang, 2021, Front. Chem. 9, 747972). The crystal's gap in HSE06 is 3.23 eV.", "The remaining notes are on the crystal's structure and ground state.", "The magnetic order is undecided, since the lowest states are too close to rank with confidence.", "The gap depends on the order: in r²SCAN+U+rVV10 and on the same k-points, another state, with opposed spins and no net moment, has a gap that is 0.15 eV wider."]}, "run_times": {"this_property": ["r²SCAN+U+rVV10 single point, 7 runs (8 atoms, 80 k-points, spin-polarised): 8 to 15 s each on 16 vCPUs (AMD EPYC), summing to 68 s.", "r²SCAN+U+rVV10 single point, 2 runs (8 atoms, 16 k-points, spin-polarised, cell with vacuum): 41 to 42 s each on 4 vCPUs (Intel Xeon).", "r²SCAN+U+rVV10 relaxation in a fixed cell, 4 runs (8 atoms, 16 k-points, spin-polarised, cell with vacuum, 4 steps): 10 to 12 s each on 16 vCPUs (AMD EPYC), summing to 44 s.", "r²SCAN+U+rVV10 single point with band energies, 2 runs (8 atoms, 16 k-points, spin-polarised, cell with vacuum): 27 s (bands at 75 k-points) and 28 s (bands at 120 k-points) on 16 vCPUs (AMD EPYC).", "HSE06 single point with band energies, 2 runs (8 atoms, spin-polarised): 41 s (16 k-points, bands at 6 k-points, cell with vacuum) and 54 s (48 k-points, bands at 4 k-points) on 16 vCPUs (AMD EPYC).", "Together these used 75 vCPU-minutes."]}}